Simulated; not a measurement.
{"formula": "GdH2", "space_group": "Fm-3m", "property": "surface energy and work function", "of": {"face": "(1 0 0)", "terminations": ["2 H, with Gd at 1.32 Å beneath it as cut", "Gd, with 2 H at 1.32 Å beneath it as cut"]}, "method": {"name": "r²SCAN on a slab", "program": "dft", "known_error": "In our r²SCAN tests on four faces of Fe and Ni, work functions were 0.25 to 1.0 eV too low, and Fe's mean surface energy matched measurement; other magnets' are untested."}, "notes": ["The slab was started in the crystal's magnetic order, and no other was tried at the face.", "The surface stress is rough: in our test on one face of a metal, it went from 0.8 to 1.9 N/m with the mesh and the thickness.", "The moments are sizes, for each element's outermost atoms, however deep those lie. Each is within a sphere whose radius is about 0.4 of its atom's shortest bond, so a change in that bond at the face changes the value by that alone.", "The cut breaks 28.6 Gd–Gd (3.73 to 3.74 Å) and 28.6 Gd–H (2.29 Å) bonds per nm², for the two new faces together.", "The slab's two sides differ, so its energy and stress are their means, and any pair of numbers is in the order of the terminations.", "The slab is bare and stoichiometric. A learned potential (PET-OMat, with Tb for Gd) chose its cut and starting positions, from which r²SCAN relaxed it, with its middle held. A reconstruction may have been missed, and no other thickness was tried.", "The remaining notes are on the crystal's structure and ground state.", "r²SCAN can choose the wrong magnetic order in a metal."], "caution": "Some of these results are doubtful; see the notes after them.", "structure": {"cell": {"a": 5.288}, "sites": [["Gd", "4a", 0, 0, 0], ["H", "8c", 0.25, 0.25, 0.25]], "relaxed_in": "r²SCAN", "starting_structure": "a measured one from the Crystallography Open Database", "slab": {"atoms": 48, "thickness_A": 10.6, "surface_cell": {"a": 7.47, "b": 8.37, "gamma": 63.5}}}, "values": {"mean_surface_energy_J_per_m2": 1.61, "work_function_eV": [3.98, 3.82], "mean_tensile_surface_stress_averaged_over_directions_N_per_m": 1.0, "outer_atoms_move_out_from_slab_middle_A": [{"H": {"least": -1.16, "greatest": 0.07}}, {"Gd": -0.12}], "moment_within_spheres_of_topmost_atoms_μB": [{"Gd": 6.81}, {"Gd": 6.96}], "their_moment_within_spheres_in_the_crystal_μB": [{"Gd": 6.93}, {"Gd": 6.93}]}, "ground_state": {"method": "r²SCAN", "program": "dft", "energy_above_hull_meV_per_atom": 0, "magnetic_order": "antiferromagnetic"}, "notes_on_the_results": {"notes": ["Those differ slightly, which adds to the error of any difference between the runs, and can by itself fail a check.", "Relaxing forms new Gd–H bonds of 2.22 Å in place of severed ones, and doubles the face's cell.", "It moves H atoms by up to 2.2 Å, so the values are of a face that has rearranged, and may no longer end as it was cut.", "Another cut of this face gives 1.8 J/m².", "The remaining notes are on the crystal's structure and ground state.", "In its magnetic order, a distortion strains the crystal by up to 0.3%, which is averaged out in the structure that is given."]}, "run_times": {"this_property": ["The learned potential PET-OMat, first guess at the structure, which DFT may not use (6 atoms): 7 s on 4 vCPUs (AMD EPYC).", "The learned potential PET-OMat, screening and relaxations of candidate slabs, 3 runs (at most 96 atoms): from 36 s (1 face) to 3.0 min (7 faces) on 16 vCPUs, summing to 4.8 min.", "r²SCAN relaxation in a fixed cell, 4 runs (spin-polarised, cell with vacuum): from 16 s (12 atoms, 100 k-points, 5 steps) to 3.6 min (48 atoms, 25 k-points, 6 steps) on 16 vCPUs (AMD EPYC), summing to 6.0 min.", "r²SCAN single point, 7 runs (spin-polarised): from 9 s (6 atoms, 2,475 k-points) to 5.8 min (48 atoms, 56 k-points, cell with vacuum) on 16 vCPUs (AMD EPYC), summing to 8.3 min.", "r²SCAN single point (48 atoms, 64 k-points, spin-polarised, cell with vacuum): 13 min on 16 vCPUs (AMD EPYC).", "Together these used 8.6 vCPU-hours.", "These runs were for 4 cuts of its faces together."]}}